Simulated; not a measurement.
{"material": "amorphous SiO₂/largely crystalline HfO₂ with an oxide layer of 75% Ag and 25% B", "family": "dipole layers between amorphous silica and largely crystalline hafnia", "design": {"dopant": "B", "codopant": "Ag", "share": 75}, "added_cations_1e14_per_cm2": {"Ag": 5.44, "B": 1.81}, "method": "Learned potentials made this structure. NEP89 quenched the two films, and PET-MAD relaxed them, and then, with every mass set to 25 u, melted the middle of the stack at 5000 K, held it at 3200 K for 4.5 ps, cooled it to 1400 K in 9 ps and then to 100 K, and relaxed it. r²SCAN at 500 eV (PAW, Γ point, dipole correction) then relaxed it for up to 12 steps, towards 0.12 eV/Å. Atoms tagged 0 stayed where the potentials put them, and those tagged 2 moved as one body. The undoped stacks' and crystalline oxides' values were calculated beforehand in the DFT code, with the same PAW files. A threshold shift is the vacuum step of a blank, which is the same stack with a layer of HfO₂, less this stack's.", "check_against_measurements": "This method missed its check: for six elements, differences between mean shifts were 0.32 V off, where 0.25 was allowed and predicting no change gives 0.44. That supports a large change's direction, and not its size. The other quantities are unchecked. No measured shift was compared for Ag. No measured shift was compared for B.", "limits": "There is no silicon channel, gate metal or fixed charge, and the layer was put at the interface by hand. The potentials have no explicit long-range electrostatics. PET-MAD's energies favour large dipoles more than r²SCAN's do, so it probably exaggerates differences between layers. The slab's free faces can set its gap. The melt's height is fixed by an assumed volume for each oxide, which the added thickness mostly repeats.", "note": "This is one small glass. Its step scatters from glass to glass by 0.6 to 1.2 V, depending on the layer, so only the mean of many is a prediction. A state's shares are as the DFT code divides it among the atoms, and another division would give other shares.", "zero_of_the_shifts": "The blank only adds HfO₂ to HfO₂, which should shift nothing, yet its vacuum step lies 0.26 ± 0.05 V from that of the stack with no layer, for an unknown cause. So the zero of these shifts is unsure by about that much, and those from the blank were mostly more negative than the measured ones.", "threshold_shift_of_all_cells_V": {"mean": -0.777, "standard_error": 0.094, "cells": 124, "mean_from_the_stack_with_no_layer": -0.51}, "r2SCAN": {"vacuum_step_hafnia_less_silica_eV": -0.448, "slab_gap_eV": 1.818, "highest_filled_state_shares": {"O": 0.36, "Si": 0.01, "Hf": 0.02, "Ag": 0.61, "B": 0.0}, "lowest_empty_state_shares": {"O": 0.36, "Si": 0.04, "Hf": 0.01, "Ag": 0.59, "B": 0.0}, "threshold_shift_V": -1.254, "largest_force_left_eV_per_angstrom": 0.3, "dopants": {"Ag": {"effective_coordination_number": 2.79, "oxygen_bond_angstrom": 2.277, "share_of_its_oxygens_on_Si": 0.79, "share_of_its_oxygens_on_Hf": 0.5}, "B": {"effective_coordination_number": 2.85, "oxygen_bond_angstrom": 1.374, "share_of_its_oxygens_on_Si": 0.17, "share_of_its_oxygens_on_Hf": 1.0}}, "Si_O_Si_bridges": 40, "oxygens_on_one_Si": 16, "O_O_bonds": 0}, "structure_from_the_learned_potentials": {"cell_angstrom": [10.5, 10.5, 28.0], "elements": "O O O O O Si Si Si Si O Si Si O O O O O O O O Si Si O O Si Si O O O O Si O O Si Si O O Si O O Si Si Si Si O Si O O O O O O Si Si O O O Si O O O O O Si O O O O O Si O O Hf O Hf Hf Hf Hf O O O O O O O O O O O Hf O O O O O O O O O O O O O O Hf Hf Hf O O O O O Hf Hf Hf O O O O O Hf Hf Hf Hf Hf Hf O Hf O Hf Hf O O O O O Hf Hf O O Hf O O O Ag B O O Ag O Ag B Ag O Ag O O Ag", "tags": "01101001111001001110010101100011110000111111101110000111000000000011100122111121112121122122212112121221121221212121121212212222112211112122211211111111111111", "positions_angstrom": [[1.5, 6.109, 8.488], [0.575, 1.587, 11.754], [1.038, 9.81, 10.276], [9.453, 1.032, 5.161], [10.446, 8.847, 12.44], [4.208, 8.184, 6.166], [9.647, 2.476, 5.956], [5.274, 6.651, 18.11], [0.703, 8.473, 11.062], [4.158, 9.401, 10.713], [8.02, 4.534, 9.394], [3.072, 6.487, 8.355], [7.533, 4.379, 7.857], [9.772, 8.877, 14.977], [8.498, 3.562, 5.543], [2.8, 2.696, 7.48], [1.921, 1.556, 9.576], [9.465, 3.386, 13.17], [4.495, 7.126, 12.206], [9.347, 2.106, 7.519], [7.524, 4.675, 6.271], [0.414, 8.392, 13.953], [7.769, 8.031, 7.6], [7.324, 5.692, 10.216], [6.704, 9.218, 7.63], [10.467, 6.482, 8.775], [0.932, 6.914, 13.754], [3.265, 4.152, 5.396], [8.193, 6.123, 5.886], [9.105, 8.671, 5.36], [8.608, 2.108, 13.659], [1.687, 9.374, 14.644], [9.594, 0.762, 9.6], [3.224, 9.286, 15.254], [9.963, 10.041, 5.672], [0.976, 9.902, 5.153], [5.645, 8.907, 6.445], [2.952, 1.328, 8.345], [4.22, 8.584, 14.226], [6.842, 10.107, 15.921], [4.56, 7.015, 13.886], [3.674, 7.839, 11.012], [0.612, 0.873, 10.322], [6.881, 2.165, 11.248], [0.004, 6.323, 16.014], [2.338, 2.895, 5.924], [3.886, 0.261, 15.625], [3.792, 6.802, 9.77], [9.648, 5.097, 9.19], [3.351, 7.867, 7.519], [0.69, 3.065, 5.791], [9.98, 10.101, 7.295], [4.397, 5.188, 6.034], [5.144, 10.356, 9.813], [6.02, 9.159, 9.098], [6.099, 6.64, 14.164], [5.934, 4.643, 5.831], [2.359, 10.478, 5.768], [3.961, 5.355, 7.602], [3.424, 9.337, 5.346], [2.252, 0.192, 7.4], [2.692, 1.472, 5.174], [4.458, 0.77, 8.608], [8.807, 7.499, 6.493], [10.143, 7.243, 7.356], [4.354, 6.725, 5.419], [10.313, 7.469, 10.088], [7.78, 3.082, 10.154], [6.172, 0.834, 10.558], [9.003, 0.622, 8.076], [7.481, 0.161, 7.646], [2.117, 7.801, 11.405], [3.767, 4.935, 22.418], [4.917, 3.184, 22.843], [2.456, 1.424, 18.752], [5.258, 3.256, 17.424], [1.538, 5.42, 14.961], [7.768, 1.34, 16.516], [10.167, 3.193, 22.847], [3.826, 10.378, 18.527], [4.57, 5.266, 17.556], [1.238, 3.22, 19.154], [2.475, 3.191, 22.794], [1.741, 4.269, 13.155], [5.237, 4.935, 21.029], [5.791, 7.79, 17.124], [9.773, 1.208, 14.5], [5.236, 8.437, 21.026], [10.163, 10.192, 22.842], [10.267, 7.042, 17.764], [7.721, 10.191, 22.792], [7.763, 8.44, 20.835], [5.238, 1.438, 21.024], [2.549, 1.662, 14.292], [2.472, 10.188, 22.789], [9.147, 0.138, 17.228], [6.848, 4.404, 16.894], [2.516, 1.443, 20.834], [8.666, 8.02, 18.577], [2.514, 8.442, 20.83], [8.845, 2.824, 17.631], [4.914, 10.187, 22.839], [4.912, 6.685, 22.842], [3.902, 7.057, 18.948], [5.5, 9.799, 17.323], [1.102, 10.193, 21.316], [0.169, 10.333, 16.199], [7.765, 4.939, 20.837], [10.163, 6.69, 22.843], [7.502, 2.424, 14.805], [7.72, 6.694, 22.792], [1.374, 10.253, 19.286], [6.356, 3.187, 21.317], [0.232, 3.468, 17.359], [1.105, 3.194, 21.318], [0.858, 8.765, 17.322], [6.518, 6.306, 19.116], [7.767, 1.443, 20.836], [6.777, 9.554, 19.046], [7.724, 3.191, 22.794], [2.858, 5.069, 18.735], [3.765, 8.436, 22.415], [9.015, 8.44, 22.42], [7.804, 4.547, 18.606], [6.351, 6.687, 21.318], [9.018, 4.94, 22.421], [2.471, 6.692, 22.785], [3.77, 1.437, 22.418], [1.352, 6.79, 19.089], [0.876, 2.528, 13.574], [6.353, 10.188, 21.317], [10.486, 8.442, 21.03], [3.682, 3.118, 18.68], [6.383, 3.327, 19.228], [3.477, 6.045, 14.584], [3.369, 8.623, 16.712], [9.019, 1.442, 22.421], [2.491, 8.669, 18.623], [10.488, 1.446, 21.031], [2.516, 4.937, 20.832], [1.1, 6.691, 21.314], [4.15, 2.622, 15.817], [1.218, 1.475, 17.093], [10.486, 4.941, 21.028], [3.86, 3.653, 12.827], [7.78, 8.66, 19.337], [7.89, 1.476, 12.341], [0.566, 3.588, 15.368], [7.607, 7.82, 10.353], [9.725, 5.141, 18.3], [10.363, 4.464, 11.396], [3.529, 1.579, 15.23], [6.673, 4.572, 14.576], [6.049, 1.376, 17.508], [5.973, 5.261, 11.929], [1.874, 4.9, 17.075], [5.746, 3.046, 11.928], [7.573, 8.102, 15.033]]}, "structure_after_r2SCAN": {"cell_angstrom": [10.5, 10.5, 28.0], "elements": "O O O O O Si Si Si Si O Si Si O O O O O O O O Si Si O O Si Si O O O O Si O O Si Si O O Si O O Si Si Si Si O Si O O O O O O Si Si O O O Si O O O O O Si O O O O O Si O O Hf O Hf Hf Hf Hf O O O O O O O O O O O Hf O O O O O O O O O O O O O O Hf Hf Hf O O O O O Hf Hf Hf O O O O O Hf Hf Hf Hf Hf Hf O Hf O Hf Hf O O O O O Hf Hf O O Hf O O O Ag B O O Ag O Ag B Ag O Ag O O Ag", "tags": "01101001111001001110010101100011110000111111101110000111000000000011100122111121112121122122212112121221121221212121121212212222112211112122211211111111111111", "positions_angstrom": [[1.5, 6.109, 8.488], [0.488, 1.556, 11.682], [1.023, 9.785, 10.145], [9.453, 1.032, 5.161], [10.24, 8.92, 12.233], [4.208, 8.184, 6.166], [9.647, 2.476, 5.956], [4.854, 6.755, 17.94], [0.618, 8.474, 10.952], [4.09, 9.391, 10.67], [8.115, 4.478, 9.377], [3.072, 6.487, 8.355], [7.533, 4.379, 7.857], [9.418, 8.993, 14.723], [8.498, 3.562, 5.543], [2.8, 2.696, 7.48], [1.912, 1.545, 9.563], [9.17, 3.478, 12.964], [4.405, 7.13, 12.177], [9.347, 2.106, 7.519], [7.524, 4.675, 6.271], [0.042, 8.366, 13.758], [7.769, 8.031, 7.6], [7.57, 5.618, 10.367], [6.704, 9.218, 7.63], [10.455, 6.416, 8.737], [0.296, 6.793, 13.427], [3.265, 4.152, 5.396], [8.193, 6.123, 5.886], [9.105, 8.671, 5.36], [8.362, 2.214, 13.563], [1.384, 9.201, 14.422], [9.562, 0.743, 9.59], [2.884, 9.264, 15.095], [9.963, 10.041, 5.672], [0.976, 9.902, 5.153], [5.645, 8.907, 6.445], [2.952, 1.328, 8.345], [4.013, 8.68, 14.119], [6.44, 10.256, 15.754], [4.328, 7.095, 13.855], [3.578, 7.854, 10.996], [0.589, 0.848, 10.269], [6.741, 2.189, 11.127], [-0.182, 6.592, 15.833], [2.338, 2.895, 5.924], [3.477, 0.267, 15.488], [3.761, 6.803, 9.777], [9.661, 5.032, 9.026], [3.351, 7.867, 7.519], [0.69, 3.065, 5.791], [9.98, 10.101, 7.295], [4.397, 5.188, 6.034], [5.105, 10.318, 9.79], [5.998, 9.12, 9.085], [5.825, 6.671, 14.227], [5.934, 4.643, 5.831], [2.359, 10.478, 5.768], [3.961, 5.355, 7.602], [3.424, 9.337, 5.346], [2.252, 0.192, 7.4], [2.692, 1.472, 5.174], [4.458, 0.77, 8.608], [8.807, 7.499, 6.493], [10.143, 7.243, 7.356], [4.354, 6.725, 5.419], [10.258, 7.424, 10.024], [7.73, 3.036, 10.07], [6.132, 0.789, 10.506], [9.003, 0.622, 8.076], [7.481, 0.161, 7.646], [2.027, 7.835, 11.406], [3.323, 5.034, 22.235], [4.473, 3.282, 22.659], [2.017, 1.526, 18.581], [4.84, 3.336, 17.278], [1.227, 5.505, 14.828], [7.382, 1.459, 16.428], [9.723, 3.292, 22.663], [3.382, 10.476, 18.311], [4.168, 5.357, 17.393], [0.807, 3.33, 18.97], [2.031, 3.29, 22.61], [1.66, 4.308, 13.094], [4.794, 5.034, 20.846], [5.387, 7.9, 16.967], [9.53, 1.325, 14.346], [4.792, 8.535, 20.843], [9.72, 10.291, 22.658], [9.864, 7.218, 17.589], [7.278, 10.29, 22.609], [7.32, 8.539, 20.652], [4.794, 1.537, 20.84], [2.074, 1.633, 14.242], [2.028, 10.287, 22.606], [8.798, 0.226, 16.957], [6.446, 4.449, 16.736], [2.072, 1.542, 20.651], [8.239, 8.145, 18.409], [2.07, 8.541, 20.646], [8.468, 2.907, 17.545], [4.47, 10.286, 22.656], [4.468, 6.784, 22.658], [3.485, 7.146, 18.79], [5.093, 9.907, 17.135], [0.658, 10.292, 21.133], [-0.171, 10.478, 15.942], [7.321, 5.038, 20.654], [9.719, 6.788, 22.659], [7.265, 2.561, 14.711], [7.276, 6.792, 22.609], [0.955, 10.366, 19.109], [5.912, 3.286, 21.134], [-0.164, 3.577, 17.168], [0.662, 3.292, 21.135], [0.453, 8.933, 17.149], [6.098, 6.4, 18.937], [7.323, 1.541, 20.652], [6.354, 9.672, 18.878], [7.28, 3.29, 22.61], [2.455, 5.164, 18.574], [3.321, 8.535, 22.232], [8.571, 8.539, 22.237], [7.405, 4.638, 18.444], [5.908, 6.786, 21.134], [8.574, 5.038, 22.238], [2.027, 6.791, 22.602], [3.326, 1.536, 22.234], [0.912, 6.893, 18.889], [0.611, 2.679, 13.364], [5.909, 10.287, 21.133], [10.042, 8.541, 20.847], [3.269, 3.212, 18.528], [5.962, 3.432, 19.053], [3.1, 6.262, 14.474], [2.963, 8.612, 16.554], [8.575, 1.541, 22.238], [2.078, 8.778, 18.442], [10.044, 1.545, 20.847], [2.072, 5.036, 20.649], [0.657, 6.79, 21.13], [3.754, 2.634, 15.666], [0.808, 1.612, 16.906], [10.042, 5.04, 20.845], [3.617, 3.686, 12.458], [7.348, 8.77, 19.174], [7.633, 1.51, 12.308], [0.134, 3.765, 15.16], [7.568, 7.792, 10.37], [9.292, 5.288, 17.982], [9.006, 5.731, 12.424], [3.102, 1.59, 15.118], [6.558, 4.674, 14.447], [5.655, 1.465, 17.398], [5.852, 5.306, 11.838], [1.516, 4.942, 16.892], [5.522, 3.101, 11.614], [7.265, 8.276, 14.861]]}, "run_times": ["melt and quench of 2 cells with the learned potential PET-MAD, 64 runs (158 atoms): 3,214 to 6,331 s each on 4 vCPUs (AMD EPYC, Intel Xeon).", "r²SCAN relaxation, 126 runs (158 atoms): 135 to 856 s each on 16 vCPUs (AMD EPYC, Intel Xeon).", "HSE06 single point, 4 runs (158 atoms): 378 to 540 s each on 16 vCPUs (AMD EPYC)."]}